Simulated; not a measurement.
{"material": "amorphous SiO₂/largely crystalline HfO₂ with an oxide layer of 50% Dy and 50% Po", "family": "dipole layers between amorphous silica and largely crystalline hafnia", "design": {"dopant": "Dy", "codopant": "Po", "share": 50}, "added_cations_1e14_per_cm2": {"Dy": 3.63, "Po": 3.63}, "method": "Learned potentials made this structure. NEP89 quenched the two films, and PET-MAD relaxed them, and then, with every mass set to 25 u, melted the middle of the stack at 5000 K, held it at 3200 K for 4.5 ps, cooled it to 1400 K in 9 ps and then to 100 K, and relaxed it. r²SCAN in our DFT code at 500 eV (PAW, Γ point, dipole correction) then relaxed it for up to 12 steps, towards 0.12 eV/Å. Atoms tagged 0 stayed where the potentials put them, and those tagged 2 moved as one body. The undoped stacks' and crystalline oxides' values were calculated beforehand in our DFT code, with the same PAW files. A threshold shift is the vacuum step of a blank, which is the same stack with a layer of HfO₂, less this stack's. The learned potential is poor for open 4f shells, so it melted Y in place of Dy, and only the DFT relaxation tells the two apart. There Dy is trivalent, with its 4f electrons held in the core, so their levels are left out of the gap.", "check_against_measurements": "This method missed its check: for six elements, differences between mean shifts were 0.32 V off, where 0.25 was allowed and predicting no change gives 0.44. That supports a large change's direction, and not its size. The other quantities are unchecked. Measured with Dy alone, in other stacks: about −0.25 V from a 1 nm cap, of which an unknown share reached the interface (Van Elshocht et al., Journal of Vacuum Science and Technology B 27, 209, 2009). No measured shift was compared for Po.", "limits": "There is no silicon channel, gate metal or fixed charge, and the layer was put at the interface by hand. The potentials have no explicit long-range electrostatics. PET-MAD's energies favour large dipoles more than r²SCAN's do, so it probably exaggerates differences between layers. The slab's free faces can set its gap. The melt's height is fixed by an assumed volume for each oxide, which the added thickness mostly repeats.", "note": "This is one small glass. Its step scatters from glass to glass by 0.6 to 1.2 V, depending on the layer, so only the mean of many is a prediction. A state's shares are as our DFT code divides it among the atoms, and another division would give other shares.", "caution": "Some of these results are doubtful; see the notes after them.", "zero_of_the_shifts": "The blank only adds HfO₂ to HfO₂, which should shift nothing, yet its vacuum step lies 0.26 ± 0.05 V from that of the stack with no layer, for an unknown cause. So the zero of these shifts is unsure by about that much, and those from the blank were mostly more negative than the measured ones.", "threshold_shift_of_all_cells_V": {"mean": -0.681, "standard_error": 0.073, "cells": 126, "mean_from_the_stack_with_no_layer": -0.402}, "r2SCAN": {"vacuum_step_hafnia_less_silica_eV": -0.883, "slab_gap_eV": 3.308, "highest_filled_state_shares": {"O": 0.95, "Si": 0.0, "Hf": 0.04, "Po": 0.01, "Dy": 0.0}, "lowest_empty_state_shares": {"O": 0.43, "Si": 0.0, "Hf": 0.05, "Po": 0.51, "Dy": 0.01}, "threshold_shift_V": -0.701, "largest_force_left_eV_per_angstrom": 0.349, "dopants": {"Dy": {"effective_coordination_number": 5.57, "oxygen_bond_angstrom": 2.276, "share_of_its_oxygens_on_Si": 0.11, "share_of_its_oxygens_on_Hf": 0.74}, "Po": {"effective_coordination_number": 3.41, "oxygen_bond_angstrom": 2.051, "share_of_its_oxygens_on_Si": 0.43, "share_of_its_oxygens_on_Hf": 0.36}}, "Si_O_Si_bridges": 44, "oxygens_on_one_Si": 8, "O_O_bonds": 0}, "structure_from_the_learned_potentials": {"cell_angstrom": [10.5, 10.5, 30.0], "elements": "O O Si O O O O Si O O O Si O O O Si O Si Si O O O O O O O Si O Si Si O O O Si O O Si O Si O Si O O O O Si O O Si O Si O O O O Si O O Si O O Si Si O O Si Si O Si Si O O O Hf O Hf O Hf Hf Hf Hf Hf O O O O O Hf O O O O O O O Hf O Hf O Hf O Hf O O Hf O Hf O Hf O O O Hf O O O O Hf O O O O O Hf O Hf Hf O O O Hf O Hf O O O O Hf O Hf O O O O O O Po O Dy O O O Po Po O O O Dy Dy O O O Po Dy O O", "tags": "0111011001111001111101001101100101010000011001100000110001111011000011011112221212222212111212112221222111221211112221221212112112111111222221211111111111111111111111", "positions_angstrom": [[8.967, 6.445, 8.522], [5.215, 7.477, 19.695], [1.566, 3.156, 12.104], [5.03, 6.785, 10.078], [9.405, 0.626, 8.408], [3.91, 1.853, 20.55], [9.308, 4.904, 10.687], [9.169, 3.607, 6.653], [5.308, 5.463, 5.695], [5.61, 3.684, 13.353], [8.868, 4.896, 13.335], [7.338, 7.928, 12.197], [2.01, 9.869, 18.815], [7.286, 8.563, 8.286], [1.901, 3.538, 7.935], [0.698, 0.198, 12.167], [10.008, 10.014, 13.03], [2.037, 4.328, 9.31], [9.711, 10.316, 9.754], [2.907, 9.439, 10.044], [4.008, 9.13, 7.775], [3.593, 4.752, 9.453], [6.119, 5.39, 8.127], [0.86, 5.498, 9.196], [4.209, 0.291, 11.828], [7.195, 1.385, 16.616], [3.455, 10.267, 8.77], [7.819, 1.124, 13.302], [3.276, 9.482, 11.616], [6.698, 5.622, 6.575], [3.082, 10.198, 5.613], [0.559, 0.212, 10.549], [2.336, 0.606, 7.947], [9.438, 4.607, 14.865], [7.866, 4.524, 6.228], [2.923, 3.241, 13.005], [9.377, 0.523, 6.781], [7.292, 7.122, 6.22], [1.704, 3.716, 6.333], [3.676, 7.601, 5.48], [1.979, 0.696, 6.352], [1.973, 9.755, 12.538], [6.112, 6.919, 12.507], [3.804, 6.419, 7.659], [4.608, 0.813, 9.293], [4.333, 3.795, 12.399], [6.472, 1.352, 11.085], [8.884, 2.026, 6.329], [8.414, 7.812, 9.197], [9.402, 3.874, 8.238], [4.685, 5.792, 8.85], [0.396, 0.261, 6.204], [1.749, 3.256, 10.5], [3.833, 8.045, 12.081], [2.661, 4.949, 5.77], [9.754, 5.168, 9.143], [0.123, 4.007, 5.971], [0.703, 4.42, 12.515], [7.433, 0.374, 11.909], [8.306, 7.778, 13.486], [7.866, 7.575, 10.705], [7.172, 8.71, 6.652], [9.908, 5.325, 12.145], [4.494, 2.875, 11.063], [8.358, 9.813, 6.283], [4.127, 9.036, 6.158], [3.829, 6.07, 6.076], [2.122, 2.226, 5.776], [4.736, 6.76, 11.678], [4.91, 1.346, 10.798], [5.762, 9.239, 5.986], [9.722, 8.76, 9.331], [0.618, 7.304, 17.527], [5.131, 0.908, 16.863], [3.566, 6.204, 15.215], [3.866, 9.439, 22.986], [0.365, 5.558, 24.466], [2.113, 1.603, 24.089], [3.803, 8.785, 18.842], [7.362, 4.195, 22.996], [5.689, 5.636, 20.403], [2.115, 6.855, 24.094], [9.104, 5.606, 22.514], [7.366, 8.003, 24.521], [9.102, 0.355, 22.503], [0.364, 8.001, 24.516], [3.874, 9.793, 20.77], [0.364, 4.192, 22.991], [7.35, 9.686, 20.826], [6.782, 7.575, 17.309], [0.652, 0.792, 16.216], [5.617, 8.325, 22.705], [4.243, 9.564, 16.714], [2.113, 5.604, 22.51], [0.392, 4.414, 20.782], [7.084, 8.311, 19.281], [7.362, 2.75, 24.518], [7.364, 9.441, 22.986], [9.111, 3.079, 22.702], [9.054, 5.819, 20.387], [9.113, 8.325, 22.702], [0.363, 9.44, 22.987], [7.358, 0.308, 24.46], [3.703, 2.35, 16.973], [3.842, 3.173, 18.93], [0.945, 3.723, 17.004], [9.11, 1.604, 24.088], [5.612, 3.078, 22.704], [0.44, 8.384, 19.222], [5.615, 5.607, 22.512], [2.303, 4.771, 18.754], [9.239, 9.803, 18.736], [0.338, 3.222, 19.035], [5.681, 9.913, 18.761], [3.866, 0.305, 24.459], [2.116, 3.076, 22.699], [0.364, 2.748, 24.511], [9.144, 0.606, 20.327], [5.611, 0.356, 22.5], [3.864, 8.0, 24.516], [7.376, 4.399, 20.786], [2.114, 8.326, 22.702], [7.336, 6.882, 20.707], [5.616, 6.854, 24.099], [5.27, 1.322, 14.873], [2.083, 0.677, 20.387], [5.612, 1.601, 24.089], [10.065, 3.09, 14.844], [3.844, 4.692, 20.849], [0.356, 0.308, 24.459], [5.636, 0.676, 20.386], [9.222, 4.654, 18.734], [2.016, 5.782, 20.459], [2.044, 2.154, 18.962], [2.425, 7.543, 19.706], [0.358, 9.728, 20.874], [7.361, 5.558, 24.476], [9.113, 6.856, 24.098], [3.861, 2.748, 24.518], [3.864, 4.192, 22.993], [2.111, 0.353, 22.506], [5.512, 4.507, 18.757], [3.864, 5.558, 24.468], [10.478, 5.845, 15.259], [0.276, 1.763, 20.61], [0.918, 1.746, 12.594], [10.255, 8.137, 13.948], [5.518, 1.923, 18.647], [1.963, 5.859, 16.746], [8.219, 4.77, 15.921], [8.597, 0.131, 10.848], [9.338, 1.939, 18.505], [4.918, 7.579, 15.928], [6.859, 2.485, 14.521], [8.94, 7.369, 18.962], [7.423, 1.694, 20.374], [3.759, 7.181, 17.524], [8.922, 6.746, 16.856], [7.424, 3.18, 18.709], [4.066, 5.355, 12.062], [9.249, 8.74, 15.77], [6.751, 9.441, 12.216], [1.484, 2.436, 15.555], [9.153, 0.264, 16.782], [10.386, 6.859, 12.19], [0.258, 6.922, 20.635]]}, "structure_after_r2SCAN": {"cell_angstrom": [10.5, 10.5, 30.0], "elements": "O O Si O O O O Si O O O Si O O O Si O Si Si O O O O O O O Si O Si Si O O O Si O O Si O Si O Si O O O O Si O O Si O Si O O O O Si O O Si O O Si Si O O Si Si O Si Si O O O Hf O Hf O Hf Hf Hf Hf Hf O O O O O Hf O O O O O O O Hf O Hf O Hf O Hf O O Hf O Hf O Hf O O O Hf O O O O Hf O O O O O Hf O Hf Hf O O O Hf O Hf O O O O Hf O Hf O O O O O O Po O Dy O O O Po Po O O O Dy Dy O O O Po Dy O O", "tags": "0111011001111001111101001101100101010000011001100000110001111011000011011112221212222212111212112221222111221211112221221212112112111111222221211111111111111111111111", "positions_angstrom": [[8.967, 6.445, 8.522], [5.03, 7.495, 19.691], [1.497, 3.157, 12.106], [5.015, 6.783, 10.077], [9.405, 0.626, 8.408], [3.715, 1.865, 20.519], [9.304, 4.901, 10.679], [9.169, 3.607, 6.653], [5.308, 5.463, 5.695], [5.498, 3.646, 13.403], [8.712, 4.948, 13.273], [7.313, 7.912, 12.179], [1.826, 9.867, 18.803], [7.286, 8.563, 8.286], [1.901, 3.538, 7.935], [0.679, 0.179, 12.173], [9.997, 9.982, 13.014], [2.031, 4.334, 9.308], [9.693, 10.324, 9.761], [2.895, 9.449, 10.043], [4.008, 9.13, 7.775], [3.59, 4.75, 9.449], [6.119, 5.39, 8.127], [0.86, 5.498, 9.196], [4.189, 0.303, 11.826], [7.03, 1.454, 16.622], [3.455, 10.267, 8.77], [7.76, 1.045, 13.349], [3.263, 9.489, 11.615], [6.698, 5.622, 6.575], [3.082, 10.198, 5.613], [0.54, 0.214, 10.555], [2.336, 0.606, 7.947], [9.164, 4.684, 14.836], [7.866, 4.524, 6.228], [2.85, 3.271, 13.001], [9.377, 0.523, 6.781], [7.292, 7.122, 6.22], [1.704, 3.716, 6.333], [3.676, 7.601, 5.48], [1.979, 0.696, 6.352], [1.968, 9.762, 12.543], [6.094, 6.896, 12.498], [3.804, 6.419, 7.659], [4.608, 0.813, 9.293], [4.271, 3.795, 12.4], [6.446, 1.382, 11.137], [8.884, 2.026, 6.329], [8.414, 7.812, 9.197], [9.402, 3.874, 8.238], [4.685, 5.792, 8.85], [0.396, 0.261, 6.204], [1.703, 3.29, 10.513], [3.839, 8.061, 12.071], [2.661, 4.949, 5.77], [9.754, 5.168, 9.143], [0.123, 4.007, 5.971], [0.575, 4.353, 12.59], [7.405, 0.361, 11.917], [8.276, 7.793, 13.464], [7.861, 7.551, 10.696], [7.172, 8.71, 6.652], [9.845, 5.333, 12.157], [4.445, 2.879, 11.063], [8.358, 9.813, 6.283], [4.127, 9.036, 6.158], [3.829, 6.07, 6.076], [2.122, 2.226, 5.776], [4.716, 6.76, 11.676], [4.891, 1.356, 10.799], [5.762, 9.239, 5.986], [9.714, 8.765, 9.349], [0.407, 7.346, 17.5], [4.948, 0.916, 16.869], [2.876, 6.901, 15.04], [3.675, 9.456, 22.963], [0.173, 5.574, 24.443], [1.922, 1.619, 24.066], [3.602, 8.747, 18.854], [7.17, 4.212, 22.973], [5.501, 5.648, 20.38], [1.923, 6.871, 24.071], [8.913, 5.622, 22.491], [7.175, 8.019, 24.498], [8.911, 0.371, 22.48], [0.173, 8.017, 24.494], [3.687, 9.792, 20.735], [0.172, 4.208, 22.968], [7.148, 9.722, 20.793], [6.696, 7.766, 17.297], [0.392, 0.829, 16.132], [5.426, 8.341, 22.682], [3.967, 9.571, 16.629], [1.922, 5.621, 22.488], [0.21, 4.414, 20.753], [6.907, 8.335, 19.244], [7.17, 2.766, 24.495], [7.172, 9.458, 22.963], [8.919, 3.095, 22.679], [8.866, 5.825, 20.366], [8.922, 8.341, 22.679], [0.171, 9.456, 22.964], [7.167, 0.324, 24.437], [3.57, 2.354, 16.93], [3.653, 3.183, 18.887], [0.723, 3.743, 16.962], [8.918, 1.621, 24.065], [5.421, 3.095, 22.682], [0.238, 8.388, 19.253], [5.424, 5.623, 22.489], [2.104, 4.779, 18.71], [9.041, 9.806, 18.734], [0.148, 3.226, 19.009], [5.444, 9.944, 18.699], [3.674, 0.322, 24.436], [1.924, 3.092, 22.676], [0.173, 2.765, 24.488], [8.948, 0.624, 20.318], [5.42, 0.372, 22.478], [3.673, 8.016, 24.493], [7.186, 4.408, 20.751], [1.923, 8.342, 22.679], [7.148, 6.883, 20.664], [5.424, 6.87, 24.076], [5.175, 1.219, 14.854], [1.895, 0.693, 20.358], [5.42, 1.617, 24.066], [9.716, 3.123, 14.866], [3.652, 4.699, 20.82], [0.164, 0.324, 24.436], [5.444, 0.688, 20.362], [9.038, 4.669, 18.703], [1.823, 5.755, 20.436], [1.854, 2.157, 18.915], [2.229, 7.518, 19.673], [0.164, 9.745, 20.85], [7.169, 5.575, 24.453], [8.921, 6.872, 24.075], [3.669, 2.764, 24.495], [3.673, 4.208, 22.97], [1.92, 0.369, 22.483], [5.328, 4.527, 18.73], [3.672, 5.574, 24.445], [10.255, 5.868, 15.247], [0.088, 1.779, 20.583], [0.871, 1.736, 12.6], [10.2, 8.133, 13.984], [5.342, 1.94, 18.641], [1.697, 5.928, 16.713], [7.933, 4.883, 15.854], [8.565, 0.154, 10.84], [9.156, 1.937, 18.478], [4.524, 7.735, 15.832], [6.736, 2.406, 14.541], [8.784, 7.384, 18.979], [7.236, 1.716, 20.355], [3.64, 7.095, 17.495], [8.673, 6.83, 16.846], [7.233, 3.197, 18.713], [4.027, 5.367, 12.078], [9.158, 8.762, 15.74], [6.709, 9.42, 12.151], [1.129, 2.495, 15.479], [8.934, 0.247, 16.8], [10.384, 6.838, 12.24], [0.08, 6.917, 20.642]]}, "notes_on_the_results": {"known_limit": "Where our DFT code holds a lanthanide's 4f shell in the core, it uses pslibrary's PAW files with an added f projector. That projector was set by agreement with VASP, so a repeat in VASP isn't wholly independent. "}, "run_times": ["melt and quench of 2 cells with the learned potential PET-MAD, 64 runs (166 atoms): 2,064 to 7,037 s each on 4 vCPUs (AMD EPYC, Intel Xeon).", "r²SCAN relaxation in our DFT code, 128 runs (166 atoms): 518 to 2,985 s each on 16 vCPUs (AMD EPYC, Intel Xeon).", "HSE06 single point in our DFT code, 4 runs (166 atoms): 875 to 1,582 s each on 16 vCPUs (AMD EPYC, Intel Xeon)."]}